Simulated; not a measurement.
{"formula": "Sr3Ir4Ga4", "space_group": "I-43m", "property": "orbital make-up of the electronic states", "method": {"name": "r²SCAN, with Löwdin's projections of the states", "program": "our DFT code", "known_error": "In our tests on 61 crystals, our DFT code and VASP agreed within 0.05 eV on a centre and 1 point on a share nine times in ten, but another choice of orbitals often changes a share by 10 to 60% of itself, and typically moves a centre by 0.1 eV, or by 0.3 for an early metal's d and 0.7 for a metal's p."}, "notes": ["Our DFT code projects the states on free atoms' orbitals, made orthogonal by Löwdin's method, and our own script averages over energy, so counts and shares are approximate.", "A shell's centre is the mean energy of the middle 80% of its filled states, over all its element's atoms, and its marks are the means around their 10% and 90% points. Its count includes its share of the bonds, so a formally empty shell has one too.", "Energies are from the Fermi level, and states are counted down to −12 eV, or −17 for Ga 4s and Ga 4p. A shell may have gaps between its marks, so its centre is a mean and needn't be a level. Weight in a distant band can pull a mark far out, and the centre too.", "Densities of states are of both spins, and are converged to about 5%, except beside narrow peaks and in dips. Those at the Fermi level are averaged over about 0.1 eV, so beside a steep edge they take in its tail.", "The rest of the states lies in shells that aren't named, such as most elements' outer s, or in no orbital, as between the atoms. Most metals' empty p shells aren't projected on, so their neighbours' counts and shares take in part of that weight.", "The empty d shell of Sr is projected on for the shares, and not for the counts.", "The d shell of Sr is wide enough to take in part of the neighbours' states, so its weight at the Fermi level can be too high.", "These states are calculated without spin–orbit coupling, which would split Ir 5d."], "structure": {"cell": {"a": 7.75}, "sites": [["Sr", "6b", 0, 0.5, 0.5], ["Ir", "8c", 0.1279, 0.1279, 0.1279], ["Ga", "8c", 0.3086, 0.3086, 0.3086]], "relaxed_in": "r²SCAN", "starting_structure": "a calculated one from the Materials Project"}, "values": {"filled_shells": {"Ir 5d": {"electrons_per_atom": 8.2, "centre_eV": -2.57, "lower_mark_eV": -4.9, "upper_mark_eV": -1.1}, "Ga 4s": {"electrons_per_atom": 1.4, "centre_eV": -6.6, "lower_mark_eV": -8.2, "upper_mark_eV": -2.4}, "Ga 4p": {"electrons_per_atom": 2.4, "centre_eV": -2.67, "lower_mark_eV": -5.2, "upper_mark_eV": -0.5}}, "states_at_the_fermi_level_per_eV_per_atom": 0.5, "mean_states_per_eV_per_atom_in_ranges_from_the_fermi_level": {"−1.5 to 0 eV": 0.69, "−0.3 to 0 eV": 0.6, "0 to 0.3 eV": 0.53, "0 to 1.5 eV": 0.36}, "shares_at_the_fermi_level_percent": {"Ir 5d": 42, "Ga 4p": 26, "Sr 4d": 17, "Ga 4s": 5, "the rest": 10}, "states_at_the_fermi_level_per_eV_per_atom_of_its_element": {"Sr 4d": 0.32, "Ir 5d": 0.57, "Ga 4s": 0.07, "Ga 4p": 0.35}}, "ground_state": {"method": "r²SCAN", "program": "our DFT code", "energy_above_hull_meV_per_atom": 6, "magnetic_order": "none"}, "notes_on_the_results": {"notes": ["Within 1.5 eV of the Fermi level the density of states, per eV and atom and averaged over about 0.1 eV, is highest (1.62) at −1.40 eV. It stays above half of that from −1.98 to −1.12 eV. Within 1.5 eV of the Fermi level it is lowest (0.056) at the upper end of that range."]}, "run_times": {"this_property": ["Our DFT code, r²SCAN single point with density of states, 2 runs (11 atoms, 7×7×7 k-mesh, 12×12×12 k-mesh for the density of states): 16 to 18 s each on 16 vCPUs (AMD EPYC).", "Of these, the runs added for the analysis of the shells (methods run: r²SCAN) used 4.3 vCPU-minutes.", "Of these, the runs added for the analysis of the Fermi level (methods run: r²SCAN) used 4.8 vCPU-minutes.", "A calculation may also rest on runs that weren't added for it."]}}